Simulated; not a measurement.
{"formula": "GaVO4", "space_group": "C2/m", "property": "point defect", "of": {"defect": "Ga vacancy"}, "method": {"name": "r²SCAN supercell at one k-point, searched from several starting structures in PBEsol, corrected for its size, and set against HSE06's band edges", "program": "VASP 6.6.1, with our DFT code for the band edges and the permittivity, and pydefect 0.10.1 for the correction"}, "notes": ["Charges from +3 to −3 were calculated, in a supercell of 96 atoms whose images lie 9.8 Å apart. There, at one mean-value k-point, away from Γ, VASP relaxed 52 defect structures with PBEsol, and then, with r²SCAN, the best at each charge that the defect held. A relaxation stops, often at its first step in the second functional, once it is predicted to gain under 4 meV more in the first or 8 meV in the second, and that gain is counted. One that runs out of steps may have up to 50 meV left. The size correction (after Kumagai and Oba) uses a static permittivity of 16 to 75 by axis.", "At a charge of −1 or above, the vacancy's holes can bond the anions around it in many ways. So further starting structures brought those anions together, or moved one towards the empty site. The most promising new structures, if any, were also relaxed in r²SCAN, and count where it finds them clearly lower. A still lower one isn't ruled out.", "The remaining notes are on the crystal's structure and ground state.", "In our tests on thirteen oxides of pentavalent V, the gap in r²SCAN was from 13% narrower than the measured one to 30% wider, and more often wider."], "caution": "Some of these results are doubtful; see the notes after them.", "values": {"host_band_gap_eV": 3.71, "stable_charges": [3, 2, 1, -3], "further_charges_may_be_stable": true, "transition_levels": [{"charges": "+3/+2", "above_valence_band_eV": 0.66, "below_conduction_band_eV": 3.05}, {"charges": "+2/+1", "above_valence_band_eV": 0.95, "below_conduction_band_eV": 2.76}, {"charges": "+1/-3", "above_valence_band_eV": 1.51, "below_conduction_band_eV": 2.2}], "formation_energy_with_fermi_level_at_valence_band_top_eV": {"+3": 1.76, "+2": 2.41, "+1": 3.36, "0": 4.98, "-1": 6.71, "-3": 9.4}, "formation_energy_with_fermi_level_in_mid_gap_eV": 3.84, "growth_for_these_energies": {"favours_the_defect": "most", "chemical_potentials_from_elements_at_0_K_eV": {"Ga": -3.57}, "in_equilibrium_with": ["the phases into which the crystal would decompose, in its place", "O₂ gas at 1000 K and 1 bar", "solid Ga₂O₃ from the Materials Project"]}, "opposite_growth": {"chemical_potentials_from_elements_at_0_K_eV": {"Ga": -3.07}, "in_equilibrium_with": ["the phases into which the crystal would decompose, in its place", "solid Ga₂O₃ from the Materials Project", "solid GaV₃O₉ from Alexandria", "solid V₆O₁₃ from the Materials Project"], "adds_to_formation_energy_eV": 0.5}, "unpaired_electrons": {"+3": 0, "+2": 1, "+1": 2, "-3": 0}, "capture_of_a_carrier": {"charge_before": 1, "captures": "electron", "zero_phonon_line_eV": 2.09, "relaxation_energy_eV": 1.05, "mean_phonon_energy_meV": 72, "huang_rhys_factor": 14.5, "classical_barrier_to_nonradiative_capture_eV": 0.26, "emission_peak_if_radiative_eV": 1.04, "emission_width_at_300_K_eV": 0.69}}, "structure": {"cell": {"a": 12.028, "b": 3.615, "c": 6.548, "beta": 107.58}, "sites": [["Ga", "4i", 0.1991, 0, 0.3076], ["V", "4i", 0.0996, 0, 0.7348], ["O", "4i", 0.0488, 0, 0.3491], ["O", "4i", 0.1366, 0, 0.9978], ["O", "4i", 0.2557, 0, 0.6515], ["O", "4i", 0.3712, 0, 0.3046]], "relaxed_in": "r²SCAN", "starting_structure": "a calculated one from the Alexandria database"}, "ground_state": {"method": "r²SCAN", "program": "our DFT code", "energy_above_hull_meV_per_atom": 24, "magnetic_order": "none"}, "notes_on_the_results": {"notes": ["Aligned by the mean electrostatic potential, HSE06's valence-band top lies 0.69 eV below r²SCAN's, and its conduction-band bottom 0.50 eV above r²SCAN's, whose gap is 2.53 eV with the supercell's settings. Unless it is said below, a deep level stays put while those edges move, so its depth changes by that edge's shift.", "The level (+1/−3) takes more than one electron at once (negative U), and there the charge 0 lies 0.11 eV higher, −1 lies 0.33 eV higher and −2 lies 0.35 eV higher with its hole self-trapped (and its self-interaction taken out).", "At a charge of −3, its 6 nearest O (at first 1.88 to 2.15 Å away) move by up to 0.4 Å outwards. At a charge of +1, with two unpaired electrons and 90% of the atoms' spin on two O, one O atom nearby moves 1.6 Å, and then has 1 O at 1.22 Å. At a charge of +2, with one unpaired electron and 91% of the atoms' spin on two O, one O atom nearby moves 2.4 Å, into the empty site, and then has 1 O at 1.25 Å, while one other O atom moves 1.3 Å, and 3 atoms have between them formed 2 O–O bonds of 1.25 to 1.54 Å. At a charge of +3, one O atom nearby moves 2.1 Å, into the empty site, and then has 1 O at 1.22 Å, while one other O atom moves 1.4 Å, and 3 atoms have between them formed 2 O–O bonds of 1.22 to 1.48 Å.", "At a charge of −1 it or the atoms near it can rearrange, but the best such structure that was found misses being stable by 0.33 eV where it comes nearest: its 6 nearest O (at first 1.88 to 2.15 Å away) move by up to 0.4 Å outwards and 0.4 Å inwards, and two O have formed a bond of 1.48 Å.", "These energies put the crystal 9 meV per atom above its competing phases of other formulas, which is within the functional's error, so it is taken as level with them, which narrows the chemical potentials' range or fixes them.", "At a charge of +1 the defect can capture an electron from the conduction-band bottom, which frees 2.09 eV. The atoms then move, by 2.9 amu^½ Å in mass-weighted distance, and give 1.05 eV to phonons, so the emission peaks at 1.04 eV. Of that relaxation, 0.24 eV is the correction for the cell's size, mostly for the ions' polarisation beyond it. The motion and its forces are only those within the cell. By the forces that set off that motion, the phonons' mean energy is 72 meV, and so the Huang–Rhys factor is 15. That makes the band 0.65 eV wide at half its height in the cold, and 0.69 eV at 300 K. The two states' parabolas cross 0.26 eV up, which is the classical barrier to capture without light. Any error in HSE06's gap passes into these energies. This capture is at the level (+1/0), 1.62 eV above the valence-band top and 2.09 eV below the conduction-band bottom. That isn't among the levels above, since the state at a charge of 0 misses being stable by 0.11 eV where it comes nearest. In that state, with one unpaired electron and 85% of the atoms' spin on two O, one O atom nearby moves 1.7 Å, and then has 1 O at 1.32 Å. Stiff modes rule the phonons' mean energy, so the Huang–Rhys factor is a lower bound. The electron is taken from its band's edge, though by this method it first traps itself in this crystal, by 0.50 eV, which would lower the zero-phonon line by as much. In our tests in GaN, this method's emission peaks were 0.15 to 0.9 eV too low.", "With the Fermi level at the valence-band top, V on Ga's site and a distant vacancy of V together cost 3.1 eV less, so there this vacancy may turn into such a pair.", "With the Fermi level at the valence-band top, the formation energy is 8.25 eV at a charge of −2. By these runs that charge is never stable.", "O₂ is taken as no richer than at 1000 K and 1 bar, and all else is at 0 K. With the Fermi level less than 0.58 eV below the conduction-band bottom its energy is below zero, so it would form until it had pushed the Fermi level back.", "The level (+3/+2) lies inside r²SCAN's own valence band, and would leave the gap if it moved with that edge to HSE06's. Each charge's spin was chosen at a k-point that splits degenerate levels, and in PBEsol unless another came close there, so a higher one may be the true one. Only the nearest neighbours are listed, so longer bonds may be left out. In such a compound of V, HSE06's gap may be too wide as well as too narrow, and the levels' depths err with it. The edges' error also passes into the formation energies of charged states, and of those with a shallow or localised carrier.", "The remaining notes are on the crystal's structure and ground state.", "The crystal lies 24 meV per atom above another structure of this formula, one built by analogy with a form of InVO₄, in space group Cmcm."], "on_the_method": {"known_error": "This sort of defect wasn't checked systematically, but donors' levels deeper than 0.1 eV were 0.4 eV from measured ones on average, and anion vacancies' 0.6 eV; formation energies were 0.5 eV off for Schottky and Frenkel pairs, nearly all in halides, and a like calculation of neutral oxygen vacancies was 0.8 eV off."}}, "run_times": {"this_property": ["Our DFT code, r²SCAN single point (12 atoms, 80 k-points): 9 s on 4 vCPUs (Intel Xeon).", "Our DFT code, HSE06 single point with band energies (12 atoms, 80 k-points, bands at 7 k-points): 1.8 min on 16 vCPUs (Intel Xeon).", "Our DFT code, r²SCAN single point with band energies (12 atoms, 196 k-points, bands at 4 k-points): 8 s on 4 vCPUs (Intel Xeon).", "Our DFT code, r²SCAN DFPT Γ-point phonons, permittivity and Born charges with their ground state (12 atoms, 108 k-points, further k-points of its own for the field's response): 27 s on 16 vCPUs (AMD EPYC).", "pydefect, finite-size charge corrections, 66 runs: 2 to 7 s each on 4 vCPUs, summing to 3.3 min.", "Its runs, timed or not, include those on the perfect crystal, and any on an element, but not those behind its hull of competing phases."]}}